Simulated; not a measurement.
{"formula": "Nb2C", "space_group": "Pnma", "property": "relaxed structure and ground state", "method": {"name": "optB88-vdW", "program": "VASP 6.6.1", "in_general": "The crystal is relaxed with density functional theory in VASP, a plane-wave PAW code, using optB88-vdW, a nonlocal van der Waals functional, with spin. DFT starts from a learned potential's guess (PET-MAD or PET-OMat) where that lies near the starting structure, and from the starting structure too where the guess goes far. A few collinear magnetic orders are tried wherever a moment survives, and the relaxation keeps the starting symmetry unless such an order lowers it. All this is at 0 K, for perfectly ordered crystals, without zero-point energy, spin–orbit coupling or a Hubbard U. VASP gives the energies, forces and stresses, and our own optimiser moves the atoms and the cell, with the stress corrected for the finite cutoff.", "caveats": ["This is the form with its C ordered in Pnma. Other orderings have been reported."]}, "values": {"volume_Å3_per_atom": 14.13, "density_g_per_cm3": 7.75, "formation_energy_eV_per_atom": -0.532, "band_gap_eV": 0.0, "magnetic_order": "none"}, "structure": {"cell": {"a": 10.982, "b": 3.101, "c": 4.98}, "sites": [["Nb", "4c", 0.0455, 0.25, 0.247], ["Nb", "4c", 0.2035, 0.25, 0.7346], ["C", "4c", 0.3754, 0.25, 0.4908]], "relaxed_in": "optB88-vdW", "starting_structure": "a calculated one from the Materials Project", "before_relaxation": {"space_group": "Pnma", "cell": {"a": 11.036, "b": 3.106, "c": 4.992}, "sites": [["Nb", "4c", 0.0463, 0.25, 0.2464], ["Nb", "4c", 0.203, 0.25, 0.7335], ["C", "4c", 0.3755, 0.25, 0.4896]]}}, "notes_on_the_results": {"notes": ["Relaxed Nb₂C: space group Pnma, 12 atoms in the primitive cell, 14.13 Å³ per atom, 7.75 g/cm³", "Neighbours: Nb1 has 3 C (2 at 2.19 and 1 at 2.21 Å) and 12 Nb at 2.98 to 3.16 Å. Nb2 has 3 C (2 at 2.19 and 1 at 2.24 Å) and 12 Nb at 2.98 to 3.16 Å. C has 6 Nb (4 at 2.19, 1 at 2.21 and 1 at 2.24 Å) [CNb₆ octahedron].", "Formation energy: −0.532 eV per atom, from bcc Nb (space group Im-3m) and graphite (space group P6_3/mmc).", "Magnetism: no moments. No lower state came from starting with parallel spins.", "Band gap (optB88-vdW): none, as the valence and conduction bands overlap, by at least 0.61 eV. The density of states at the Fermi level, averaged over about 0.1 eV, is 0.28 per eV per atom."]}, "run_times": {"this_calculation": ["VASP, optB88-vdW single point, 4 runs (12 atoms): from 3.3 min (140 k-points, spin-polarised, light settings) to 7.1 min (264 k-points) on 16 vCPUs, summing to 18 min.", "The learned potential PET-OMat, finite-difference Hessian to precondition DFT's relaxation, 2 runs (12 atoms): 9 s each on 4 vCPUs (Intel Xeon).", "VASP, optB88-vdW relaxation, 2 runs (12 atoms): 12 min (264 k-points, 3 steps) and 13 min (112 k-points, 5 steps) on 16 vCPUs (Intel Xeon).", "VASP, optB88-vdW single point with band energies (12 atoms, 264 k-points, bands at 635 k-points): 21 min on 16 vCPUs (Intel Xeon).", "Together these used 17 vCPU-hours."]}}